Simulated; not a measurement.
{"formula": "C6H4Cl2N2NiS", "space_group": "Pmma", "property": "relaxed structure and formation energy", "method": {"name": "r²SCAN+rVV10", "program": "dft", "known_error": "On molecular and organic crystals with hydrogen in our tests, none with a Hubbard U, it put 14 formation energies 0.1 eV per atom below their measured enthalpies, and made volumes 5% too small, on average. Its competing phases and elements may have used any of our builds. Put on one zero, their energies agreed within 0.13 meV per atom in nine of ten, but about one magnetic run in fifty ended in another state."}, "notes": ["The hull is built from a list of measured and predicted phases of these elements, in the same method. Most of those were relaxed by a learned potential and then loosely by DFT, which in a few left the potential's cell as it was.", "In our tests the cohesive energies of 22 transition metals missed by 0.4 eV per atom on average, and a compound carries its elements' errors in proportion.", "The formation energy leaves out zero-point energy, which matters with so much hydrogen.", "An organic compound can lie far above the hull and still keep, since its bonds change only over high barriers.", "The groups are judged by their atoms' distances, and leave out bonds to metals.", "A label such as C1 counts that element's sites, in the structure's order.", "Our list of phases has no other structure of this formula, so none was compared.", "Without a U, the gap in r²SCAN+rVV10 of a compound with moments on an open d shell can be several times too narrow.", "r²SCAN+rVV10 can choose the wrong magnetic order, or give one to a crystal that really has none."], "values": {"formation_energy_eV_per_atom": -0.168, "energy_above_hull_meV_per_atom": 249, "cohesive_energy_eV_per_atom": 4.91, "band_gap_eV": 1.54, "gap_is_direct": false, "least_direct_gap_eV": 2.01, "density_g_per_cm3": 2.28, "volume_Å3_per_atom": 12.1, "magnetic_order": "antiferromagnetic", "kind_of_order_is_decided_in_this_method": true, "net_moment_μB_per_formula_unit": 0.0, "covalent_groups_of_non_metals_per_formula_unit": {"C6H4N2S": 1}, "dimensions_of_bonding": 2, "is_polar": false, "nearest_neighbours_Å": {"C–H": 1.08, "C–N": 1.35, "N–S": 1.62, "Ni–N": 2.08, "Ni–Cl": 2.41}, "neighbours": {"Ni": "2 N at 2.08 Å (180° apart) and 4 Cl at 2.41 Å [NiN₂Cl₄ octahedron, angles 86 to 94°]", "C1 and C3": "1 H at 1.08 Å and 2 C at 1.37 to 1.42 Å (C–C–C 117 to 122°)", "C2": "1 N at 1.35 Å and 2 C at 1.41 and 1.44 Å", "N": "1 C at 1.35 Å, 1 S at 1.62 Å (C–N–S 109°) and 1 Ni at 2.08 Å", "H1 and H2": "1 C at 1.08 Å", "S": "2 N at 1.62 Å (98° apart)", "Cl": "2 Ni at 2.41 Å (94° apart)"}, "shortest_distances_of_other_pairs_Å": {"Ni–Ni": 3.53}, "lowest_mixture_of_other_formulas": [{"formula": "NH4Cl", "space_group": "P-43m", "share_of_atoms": 0.375, "formation_energy_eV_per_atom": -0.706, "structure_is_from": "the Materials Project"}, {"formula": "C", "share_of_atoms": 0.375}, {"formula": "NiCl2", "space_group": "R-3m", "share_of_atoms": 0.094, "formation_energy_eV_per_atom": -1.129, "structure_is_from": "the Materials Project"}, {"formula": "NiS2", "space_group": "Pa-3", "share_of_atoms": 0.094, "formation_energy_eV_per_atom": -0.46, "structure_is_from": "the Materials Project"}, {"formula": "N2", "space_group": "P4_2/mnm", "share_of_atoms": 0.062, "formation_energy_eV_per_atom": -0.047, "structure_is_from": "the Materials Project"}], "energy_above_that_mixture_meV_per_atom": 249}, "measured": ["Measured at 293 K: a = 12.670 Å, b = 3.550 Å and c = 8.870 Å (Myatt et al., Chemical Communications, 2024; COD 7133888). The relaxed volume is 3.0% smaller. In the measured cell, the relaxed fractional coordinates put every atom within 0.09 Å of its measured place. One S atom's 2 nearest N in the measured crystal lie at a mean of 1.57 Å, and in the relaxed one the same atoms lie at a mean of 1.62 Å. Either the calculation or the measurement may be at fault, since published coordinates are often much less sure than the cell.", "The measured Weiss temperature is 22 ± 2 K, fitted above 150 K, from the magnetic susceptibility, on a powder (Pitcairn et al., Journal of the American Chemical Society, 2024).", "Measured: volume 12.47 Å³/atom (293 K, diffraction)."], "structure": {"cell": {"a": 12.598, "b": 3.53, "c": 8.707}, "sites": [["Ni", "2a", 0, 0, 0], ["C", "4i", 0.1361, 0, 0.3741], ["C", "4i", 0.1929, 0, 0.2347], ["C", "4i", 0.1937, 0, 0.5074], ["N", "4i", 0.1527, 0, 0.0908], ["H", "4i", 0.0505, 0, 0.3731], ["H", "4i", 0.1525, 0, 0.6166], ["S", "2e", 0.25, 0, 0.9691], ["Cl", "4j", 0.0516, 0.5, 0.8269]], "relaxed_in": "r²SCAN+rVV10", "before_relaxation": {"source": "a measured one from the Crystallography Open Database", "space_group": "Pmma", "cell": {"a": 12.67, "b": 3.55, "c": 8.87}, "sites": [["Ni", "2a", 0, 0, 0], ["C", "4i", 0.1368, 0, 0.3735], ["C", "4i", 0.1949, 0, 0.236], ["C", "4i", 0.1952, 0, 0.5064], ["N", "4i", 0.155, 0, 0.0928], ["H", "4i", 0.0513, 0, 0.3745], ["H", "4i", 0.1539, 0, 0.6133], ["S", "2e", 0.25, 0, 0.9793], ["Cl", "4j", 0.0528, 0.5, 0.8301]]}}, "notes_on_the_results": {"notes": ["DFT reaches this structure both by itself and after a learned potential has taken the relaxation's first steps. No distortion of lower symmetry was looked for, except any that an order of spins or orbitals brings, so the crystal may be unstable against one.", "Through its 2 N and 4 Cl, Ni shares edges with 2 Ni. That count leaves out C and S.", "The strongest bonds, judged by their lengths, form layers, and the shortest contact between those is H–H at 2.55 Å. Between atoms other than H it is C–Cl at 3.75 Å.", "The formation energy is relative to ferromagnetic fcc Ni, graphite, N₂ molecules, H₂ molecules, orthorhombic S₈ and Cl₂ molecules.", "The relaxed crystal is itself among the listed phases, and the Materials Project or the COD lists a sample in its space group.", "The band gap is indirect, from the zone-boundary point k = (0, 0, 0.5) to a point near k = (0.22, 0.5, 0.42). The least direct gap lies at the zone-boundary point k = (0.5, 0.5, 0.5). Here k is in the reciprocal axes of the conventional cell."]}, "run_times": {"relaxation_and_ground_state": ["The learned potential PET-OMat, first guess at the structure, which DFT may not use (32 atoms): 12 s on 4 vCPUs (AMD EPYC).", "r²SCAN+rVV10 single point, 19 runs (spin-polarised): from 9 s (32 atoms, 32 k-points, light settings) to 32 s (128 atoms, 8 k-points, light settings) on 16 vCPUs, summing to 5.5 min.", "r²SCAN+rVV10 single point (32 atoms, 32 k-points, light settings): 13 s on 4 vCPUs (AMD EPYC).", "r²SCAN+rVV10 relaxation, 4 runs (32 atoms, spin-polarised): from 13 s (16 k-points, 7 steps) to 28 s (24 k-points, 10 steps) on 16 vCPUs (AMD EPYC), summing to 80 s.", "r²SCAN+rVV10 single point with band energies, 4 runs (32 atoms, 96 k-points, spin-polarised): from 19 s (bands at 13 k-points) to 31 s (bands at 70 k-points) on 16 vCPUs (AMD EPYC), summing to 95 s.", "Together these used 2.3 vCPU-hours."]}}